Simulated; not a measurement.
{"formula": "Sr2Bi2O7", "space_group": "Imma", "property": "point defect", "of": {"defect": "F on O's site", "site": ["O", "8h", 0, 0.0949, 0.2747]}, "method": {"name": "r²SCAN supercell at one k-point, searched from several starting structures in PBEsol, corrected for its size, and set against HSE06's band edges", "program": "VASP 6.6.1, with our DFT code for the band edges and the permittivity, and pydefect 0.10.1 for the correction"}, "notes": ["Only the nearest neighbours are listed, so longer bonds may be left out."], "caution": "Some of these results are doubtful; see the notes after them.", "structure": {"cell": {"a": 7.814, "b": 10.811, "c": 7.892}, "sites": [["Sr", "4a", 0, 0, 0], ["Sr", "4c", 0.25, 0.25, 0.25], ["Bi", "4b", 0, 0, 0.5], ["Bi", "4d", 0.25, 0.25, 0.75], ["O", "4e", 0, 0.25, 0.8526], ["O", "8h", 0, 0.0949, 0.2747], ["O", "16j", 0.2115, 0.1185, 0.5599]], "relaxed_in": "r²SCAN", "starting_structure": "a guess, made by putting other elements into another crystal's structure, and relaxing or resizing it with learned potentials"}, "values": {"host_band_gap_eV": 1.67, "stable_charges": [1, 0], "further_charges_may_be_stable": true, "transition_levels": [{"charges": "+1/0", "above_valence_band_eV": null, "below_conduction_band_eV": null}], "formation_energy_with_fermi_level_at_valence_band_top_eV": {"+1": -1.37, "0": null, "-1": 2.5}, "formation_energy_with_fermi_level_in_mid_gap_eV": -0.54, "growth_for_these_energies": {"chemical_potentials_from_elements_at_0_K_eV": {"F": -3.55, "O": -0.67}, "in_equilibrium_with": ["solid SrF₂ from the Materials Project", "solid SrBi₂O₄ from the Materials Project", "solid SrBiO₃ from the Materials Project"]}}, "ground_state": {"method": "r²SCAN", "program": "our DFT code", "energy_above_hull_meV_per_atom": 0, "magnetic_order": "none"}, "notes_on_the_results": {"notes": ["Charges from +1 to −1 were calculated, in a supercell of 88 atoms whose images lie 11.1 Å apart. There, at one mean-value k-point, away from Γ, VASP relaxed 13 defect structures with PBEsol, and then, with r²SCAN, the best at each charge that the defect held. A relaxation stops, often at its first step in the second functional, once it is predicted to gain under 4 meV more in the first or 8 meV in the second, and that gain is counted. One that runs out of steps may have up to 50 meV left. The size correction (after Kumagai and Oba) uses a static permittivity of 15 to 24 by axis. Of three sites it is on the one that is lowest at a charge of +1, by 0.53 and 0.69 eV in PBEsol. Its other charges were started only there, and on another site its levels may differ.", "Aligned by the mean electrostatic potential, HSE06's valence-band top lies 0.79 eV below r²SCAN's, and its conduction-band bottom 0.14 eV above r²SCAN's, whose gap is 0.74 eV with the supercell's settings. These values leave out spin–orbit coupling, which widens the ground state's gap by 0.04 eV. Unless it is said below, a deep level stays put while those edges move, so its depth changes by that edge's shift.", "The level (+1/0) isn't settled: at a charge of 0, not every starting structure settled in the search for a distortion that traps its electron. It isn't known whether the defect can turn negative.", "At a charge of +1, it has 1 Bi at 2.34 Å, 3 Sr at 2.42 to 2.60 Å and 2 O at 2.76 Å, where O had 1 Bi at 2.05 Å, 3 Sr at 2.40 to 2.58 Å and 2 O at 2.80 Å.", "At a charge of −1 it or the atoms near it can rearrange, but the best such structure that was found misses being stable by 0.54 eV where it comes nearest: it has 3 Sr at 2.35 to 2.40 Å and 1 Bi at 2.73 Å, where O had 1 Bi at 2.05 Å and 3 Sr at 2.40 to 2.58 Å, and lies 0.6 Å off the site.", "By these energies the crystal can't form from O₂ at 1000 K and 1 bar (−1.10 eV for O), so the growth that needs the least of that gas is taken, whether or not it is the best.", "At a charge of −1 the extra electrons spread widely from each of the search's usual starting structures that settled in PBEsol, whose conduction band lies too low. So four distorted starting structures were relaxed again at a k-point where that band lies 0.67 eV higher. The lowest structure that kept those electrons localised was relaxed in r²SCAN at the usual k-point, and kept them there too.", "These further numbers aren't settled. With a calculated band mass of 0.3 free-electron masses, a hydrogen-like model would bind the electron at a charge of 0 by roughly 0.013 eV.", "These numbers aren't settled, and are only for information. With the Fermi level at the valence-band top, the formation energy came out at 0.28 eV or less at a charge of 0. A bound isn't a run's energy, but that of the next charge with a weakly bound carrier added.", "With the Fermi level less than 1.37 eV above the valence-band top its energy is below zero, so it would form until it had pushed the Fermi level back. The supercell's shape and volume were held, and the strain around this F reaches its images, so the formation energies may be too high or too low.", "The remaining notes are on the crystal's structure and ground state.", "At its size, the gap in r²SCAN is typically 20 to 40% too narrow, by our tests, and can be under half the real one."], "on_the_method": {"known_error": "Twenty donors' levels were 0.15 eV from measured ones on average, but the seven deeper than 0.1 eV were 0.4 off and the worst 1.4; formation energies were 0.5 eV off for Schottky and Frenkel pairs, nearly all in halides, and a like calculation of neutral oxygen vacancies was 0.8 eV off."}}, "run_times": {"this_property": ["Our DFT code, r²SCAN single point (22 atoms, 3×3×3 k-mesh): 12 s on 4 vCPUs (AMD EPYC).", "Our DFT code, HSE06 single point with band energies (22 atoms, 48 k-points, bands at 3 k-points): 16 min on 16 vCPUs (AMD EPYC).", "Our DFT code, r²SCAN single point with band energies (22 atoms, 4×4×4 k-mesh, bands at 4 k-points): 23 s on 4 vCPUs (AMD EPYC).", "Our DFT code, r²SCAN DFPT Γ-point phonons, permittivity and Born charges with their ground state (22 atoms, 4×4×4 k-mesh, further k-points of its own for the field's response): 2.1 min on 16 vCPUs (AMD EPYC).", "pydefect, finite-size charge corrections, 13 runs: 3 to 4 s each on 4 vCPUs (AMD EPYC), summing to 48 s.", "Its runs, timed or not, include those on the perfect crystal, and any on an element, but not those behind its hull of competing phases."]}}